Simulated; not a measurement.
{"formula": "K3MgBr5", "space_group": "I4/mcm", "property": "refractive index and optical absorption", "method": {"name": "r²SCAN+rVV10 by independent particles, moved to HSE06's gap, without excitons, local fields, phonons or spin–orbit coupling", "program": "dft", "known_error": "In our tests on 54 crystals with direct gaps over 1.2 eV, it missed the refractive index measured below the gap by 3% on average, while Abbe numbers were about a quarter too high, and absorption near the edge was often only half the measured."}, "notes": ["The onsets rest on HSE06's gap, which is too narrow in such halides, and leave out excitons, which lower a real edge and so take back part of that error. In our tests on five, that gap lay from 1.5 eV under the measured edge of absorption to 0.3 above it.", "The remaining notes are on the crystal's structure and ground state.", "The gap of a halide in r²SCAN+rVV10 is typically 25 to 35% too narrow, by our tests."], "values": {"refractive_index_at_long_wavelengths": 1.69, "electronic_permittivity": 2.85, "refractive_index_at_589_nm": 1.72, "refractive_index_at_589_nm_by_polarisation": {"across c": 1.71, "along c": 1.72}, "birefringence_at_long_wavelengths": 0.006, "birefringence_at_589_nm": 0.006, "abbe_number": 37, "onset_of_direct_absorption_at_1_per_μm_eV": 5.11, "onset_above_band_gap_eV": 0.32, "onset_of_direct_absorption_at_10_per_μm_eV": 6.36, "direct_absorption_at_589_nm_per_μm": 0, "efficiency_of_an_ideal_solar_cell_0.5_μm_thick_by_direct_absorption_percent": 0.0}, "structure": {"cell": {"a": 8.71, "c": 15.048}, "sites": [["K", "4a", 0, 0, 0.25], ["K", "8h", 0.1553, 0.6553, 0], ["Mg", "4b", 0, 0.5, 0.25], ["Br", "4c", 0, 0, 0], ["Br", "16l", 0.156, 0.656, 0.3527]], "relaxed_in": "r²SCAN+rVV10", "starting_structure": "a calculated one from the Alexandria database"}, "ground_state": {"method": "r²SCAN+rVV10", "program": "dft", "energy_above_hull_meV_per_atom": 33, "magnetic_order": "none"}, "notes_on_the_results": {"notes": ["Every transition is moved up by 0.55 eV, which makes the least direct gap 4.97 eV, as in HSE06. The band gap in HSE06 is 4.79 eV, and without phonons nothing is absorbed between the two.", "The transition across r²SCAN+rVV10's least direct gap, at Γ, is forbidden or nearly so: its Kane energy 2|p|²/m is under 0.01 eV. The first transition at that point whose mean Kane energy is 1 eV or more lies 0.10 eV higher.", "The polarisations' onsets lie close together: their spread, from where one reaches 1 per μm to where all do, is 0.03 eV.", "Up to 12 eV, the mean ε₂, smoothed by 0.1 eV, has peaks of 4.9 at 8.4 eV and 4.7 at 9.2 eV."]}, "run_times": {"this_property": ["HSE06 single point with band energies (18 atoms, 16 k-points, bands at 2 k-points): 25 s on 16 vCPUs (Intel Xeon).", "r²SCAN+rVV10 single point with independent-particle optics (18 atoms, 32 k-points, 171 bands, k·p interpolation between the k-points): 1.8 min on 4 vCPUs (Intel Xeon).", "r²SCAN+rVV10 single point with independent-particle optics (18 atoms, 32 k-points, 1 k-point for the optics, 48 empty bands): 58 s on 4 vCPUs (Intel Xeon).", "Together these used 18 vCPU-minutes."]}}